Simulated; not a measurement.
{"formula": "Cs2OsF6", "space_group": "P-3m1", "property": "electric field gradients and quadrupole couplings", "method": {"name": "r²SCAN", "program": "dft", "known_error": "These runs use the DFT code's usual PAW data, as the ground state did."}, "notes": ["The gradients are for atoms at rest. Vzz is the tensor's principal value of largest size. A coupling is the size of eQVzz/h, for the isotope's tabulated quadrupole moment Q (Stone, IAEA, INDC(NDS)-0833, 2021).", "Spin–orbit coupling is left out, which can move the gradients at and beside Os. In our tests it moved some heavy elements' by next to nothing, and Bi's in Bi₂Se₃ by over half.", "We haven't compared a gradient at Os with measurement, so the known error doesn't cover it.", "The gradient at Os depends on how its open d shell is filled, which spin–orbit coupling, left out here, can change. In our tests on four salts of Fe with nearly degenerate d orbitals, the splittings were mostly 1.6 to 3 times too large.", "The remaining notes are on the crystal's structure and ground state.", "The magnetic orders were compared without spin–orbit coupling, which is strong on Os, and can change which is lowest.", "r²SCAN can choose the wrong magnetic order, or give one to a crystal that really has none."], "caution": "Some of these results are doubtful; see the notes after them.", "values": {"sites": {"Cs": {"Vzz_1e21_V_per_m2": -1.73, "asymmetry": 0.81, "isotope": "133Cs", "quadrupole_coupling_size_MHz": 0.144, "highest_NQR_line_MHz": 0.029}, "Os": {"Vzz_1e21_V_per_m2": 39.4, "asymmetry": 0.33, "Vzz_axis": "at 18° to its shortest bond (to F)", "isotope": "189Os", "quadrupole_coupling_size_MHz": 820, "highest_NQR_line_MHz": 417}, "F": {"Vzz_1e21_V_per_m2": 14.0, "asymmetry": 0.37}}}, "structure": {"cell": {"a": 6.263, "c": 4.978}, "sites": [["Cs", "2d", "1/3", "2/3", 0.2943], ["Os", "1a", 0, 0, 0], ["F", "6i", 0.1505, 0.8495, 0.7841]], "relaxed_in": "r²SCAN", "starting_structure": "a calculated one, made by putting other elements into a structure from the Materials Project or the Crystallography Open Database and relaxing it with the learned potential PET-OMat"}, "ground_state": {"method": "r²SCAN", "program": "dft", "energy_above_hull_meV_per_atom": 0, "magnetic_order": "antiferromagnetic", "kind_of_order_is_decided_in_this_method": false}, "notes_on_the_results": {"notes": ["By Löwdin's projections in the DFT code, Os's d orbitals hold 5.73 electrons, and dxy + dx²−y² − (dxz + dyz)/2 − dz² is +0.70, with z along the axis of Vzz. These counts move charge from anions to cations, so they compare only between sites with like neighbours, and to about 0.03 electron. A positive imbalance makes Vzz more positive, but uneven p orbitals, which aren't counted, often outweigh it.", "The gradients are those of the magnetic state, whose order, uneven filling of the orbitals or slight distortion can give a site a gradient or an asymmetry that the structure's symmetry forbids. Where it makes a site's atoms differ, the largest is given. Vzz runs from +12.2 to +14.0 at F. An NQR line leaves out the hyperfine field of that order, which would split it.", "Where the asymmetry is near 1, Vzz's sign and axis say little.", "The remaining notes are on the crystal's structure and ground state.", "The magnetic order is undecided, since the lowest states are too close to rank with confidence.", "In its magnetic order, a distortion strains the crystal by up to 1.7% and shifts atoms by up to 0.10 Å, which is averaged out in the structure that is given.", "Without a U, the gap in r²SCAN of a compound with moments on an open d shell can be several times too narrow.", "By the formula's charges, its Os has four 5d electrons, and in an octahedron spin–orbit coupling usually leaves such an ion with no moment (J = 0). So the real crystal may well have no moments on Os, and no order of them. In our tests K₂OsBr₆ and Ba₂YIrO₆ kept their moments even with the coupling, though both are really non-magnetic (Warzanowski et al., doi:10.1103/PhysRevB.108.125120, 2023; and Hammerath et al., arXiv:1707.06027, 2017)."]}, "run_times": {"this_property": ["r²SCAN single point with electric field gradients (36 atoms, 96 k-points, spin-polarised): 62 s on 16 vCPUs (Intel Xeon).", "r²SCAN single point (36 atoms, 96 k-points, spin-polarised): 2.0 min on 16 vCPUs (AMD EPYC).", "Together these used 49 vCPU-minutes."]}}